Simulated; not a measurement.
{"material": "amorphous Al₅₄Ti₄₆ oxide", "family": "amorphous high-κ oxides", "design": {"base": "Al", "second": "Ti", "second_percent": 46, "third": null, "third_percent": 0, "fourth": null, "fourth_percent": 0, "nitrogen": 0}, "nominal_atomic_percent": {"Al": 19.78, "O": 63.37, "Ti": 16.85}, "method": "One cell of this glass, which learned potentials quenched from the melt and DFT then relaxed. One cell's values scatter about the glass's. Springs kept the hot anions from pairing. So fast a quench leaves more disorder than a real glass has, and the composition may really crystallise or unmix. VASP then calculated the cells in r²SCAN+rVV10 at one k-point, without spin. A cell counts as relaxed if no force is over 0.15 eV/Å. A learned potential proposes how the ions follow a strain or a field, and directions in which it slides are pinned. That can leave one cell's modulus a fifth too high. The moduli are Voigt's averages, an upper bound. Neighbours are counted within 1.32 times the cation's usual distance to its three nearest anions, and their means are over the cations. The mean bond length averages each kind of bond's median. The formation energy is from the elements' crystals and molecules, whose runs had their own cutoff and k-meshes, with no correction. The electrons' responses are plain r²SCAN's. The spectrum is of independent electrons on a finer mesh, with the empty bands raised by HSE06's shift. Tauc's line is fitted where α is 30,000 to 200,000 per cm, and no gap is given where it ends well below the cells' lowest transitions. The index is at 633 nm, from ε∞ in a finite field, with that spectrum's dispersion.", "check_against_measurements": {"summary": "Against measurements on dense films and bulk glasses of oxides and oxynitrides, this method's mean error, and its root-mean-square error in a change, were: density 1% low and 5% (45 cases); Young's modulus 18% low and 21% (29 cases); index 1% high and 3% (34 cases); dielectric constant κ 3% low and 37% (76 cases); Tauc gap 13% low and 23% (31 cases, and 1 with no value). Over amorphous materials of all sorts, they were 1% high and 2% for 50 bond lengths, and 1% high and 13% for 53 coordination numbers. No formation energy or thermal conductivity was compared.", "properties": {"density": {"bar": "met", "least_change_taken_as_resolved": "12%"}, "Young's modulus": {"bar": "missed, with an error in a change of 21% (23% among films), against a bar of 11% and 64% for predicting no change", "least_change_taken_as_resolved": "26%"}, "refractive index": {"bar": "missed, with an error in a change of 4.1% among films, against a bar of 3.5% and 19% for predicting no change", "least_change_taken_as_resolved": "7%"}, "dielectric constant κ": {"bar": "missed, with an error in a change of 37% (45% among films), against a bar of 15% and 90% for predicting no change", "least_change_taken_as_resolved": "57%"}, "Tauc gap": {"bar": "missed, with an error in a change of 23%, against a bar of 9% and 39% for predicting no change", "least_change_taken_as_resolved": "26%"}, "mean bond length": {"bar": "missed, with an error in a change of 2.7% among films, against a bar of 2% and 22% for predicting no change", "least_change_taken_as_resolved": "4%"}, "mean coordination number": {"bar": "missed, with an error in a change of 13% (15% among films), against a bar of 10% and 69% for predicting no change", "least_change_taken_as_resolved": "17%"}}}, "atoms_in_the_cell": {"Al": 20, "O": 64, "Ti": 17}, "density_g_per_cm3": 3.661, "youngs_modulus_gpa": 158.798, "mean_coordination": 5.27, "mean_bond_length_angstrom": 1.882, "formation_energy_ev_per_atom": -3.238, "static_dielectric_constant": 17.633, "refractive_index": 2.084, "tauc_gap_ev": 4.141, "bulk_modulus_gpa": 143.246, "shear_modulus_gpa": 60.369, "electronic_dielectric_constant": 4.153, "hse06_gap_between_levels_at_gamma_ev": 4.046, "failures": [], "structure_from_the_learned_potential": {"cubic_cell_side_angstrom": 10.314, "positions_angstrom": {"Al": [[8.184, 5.585, 4.583], [8.814, 6.236, 1.55], [7.144, 8.4, 1.089], [2.892, 4.709, 5.742], [9.024, 9.959, 9.568], [7.147, 2.4, 3.966], [0.103, 5.487, 7.059], [3.888, 7.733, 4.808], [10.284, 1.714, 1.717], [7.251, 1.182, 1.123], [5.269, 5.973, 7.042], [2.045, 10.035, 6.037], [2.485, 3.502, 8.035], [8.787, 9.397, 2.885], [2.931, 6.741, 1.992], [9.845, 7.587, 8.469], [3.633, 0.402, 8.295], [5.432, 10.101, 3.254], [5.611, 6.43, 10.302], [1.879, 9.155, 9.502]], "O": [[0.141, 8.899, 9.545], [8.825, 8.041, 1.637], [6.976, 6.417, 1.2], [5.927, 8.182, 10.155], [2.356, 8.602, 4.95], [4.286, 4.264, 4.707], [9.059, 5.28, 3.058], [0.843, 3.2, 8.7], [9.952, 5.818, 8.766], [0.142, 9.095, 3.459], [2.367, 5.069, 2.246], [4.908, 6.805, 8.574], [3.71, 10.12, 2.796], [2.111, 9.904, 7.856], [0.197, 9.662, 6.009], [2.175, 7.461, 9.105], [0.018, 1.864, 6.477], [3.834, 0.409, 6.341], [7.076, 9.751, 6.575], [2.467, 2.977, 6.307], [5.57, 0.757, 1.66], [8.91, 0.411, 7.964], [5.869, 1.173, 4.362], [5.276, 10.032, 8.22], [3.926, 6.271, 0.561], [5.832, 4.686, 9.809], [8.616, 4.65, 0.455], [0.134, 7.252, 6.815], [9.775, 1.265, 10.149], [4.386, 2.6, 0.206], [6.047, 2.219, 7.233], [6.358, 7.456, 6.753], [2.421, 4.537, 9.87], [8.827, 0.724, 2.187], [5.305, 4.4, 2.059], [8.725, 7.324, 4.864], [8.07, 1.977, 5.43], [7.339, 2.674, 2.233], [1.85, 5.177, 7.253], [6.558, 6.487, 4.41], [2.145, 8.259, 1.749], [3.1, 2.552, 2.229], [7.579, 9.994, 0.225], [5.223, 8.941, 4.75], [9.129, 4.807, 5.993], [0.46, 3.381, 1.217], [1.402, 0.626, 1.746], [8.252, 9.741, 4.581], [0.857, 6.504, 4.004], [3.153, 10.301, 10.077], [1.83, 0.823, 4.597], [3.65, 2.156, 8.396], [6.552, 4.806, 7.078], [6.87, 2.432, 10.094], [0.299, 5.985, 1.127], [1.514, 4.313, 4.606], [8.505, 3.258, 8.152], [0.111, 2.706, 3.457], [4.12, 6.797, 3.315], [8.217, 8.284, 8.686], [7.007, 4.093, 4.494], [6.819, 9.053, 2.728], [3.88, 6.399, 5.985], [4.126, 4.51, 7.859]], "Ti": [[3.589, 3.955, 1.253], [5.34, 5.207, 3.732], [1.139, 2.414, 5.072], [0.251, 4.664, 10.25], [1.838, 9.65, 2.904], [6.984, 3.948, 0.836], [5.608, 0.669, 6.256], [9.0, 0.346, 6.095], [9.8, 2.061, 8.4], [6.373, 8.555, 8.303], [7.67, 3.554, 6.581], [5.278, 3.086, 8.803], [0.28, 7.835, 4.936], [3.728, 1.052, 1.296], [7.05, 8.306, 5.123], [0.622, 4.601, 2.99], [3.164, 6.048, 9.004]]}}, "structure_relaxed_by_dft": {"cubic_cell_side_angstrom": 10.255, "positions_angstrom": {"Al": [[8.123, 5.55, 4.554], [8.75, 6.196, 1.503], [7.08, 8.309, 1.031], [2.846, 4.697, 5.715], [9.036, 9.894, 9.519], [7.121, 2.394, 3.898], [0.093, 5.458, 6.986], [3.891, 7.716, 4.799], [10.157, 1.718, 1.699], [7.268, 1.203, 1.024], [5.184, 5.956, 7.111], [2.013, 10.013, 6.002], [2.492, 3.384, 7.985], [8.714, 9.298, 2.837], [2.589, 6.665, 2.209], [0.028, 7.654, 8.469], [3.548, 0.249, 8.332], [5.448, 10.039, 3.237], [5.399, 6.399, 0.028], [1.932, 8.875, 10.21]], "O": [[0.258, 9.01, 9.712], [8.771, 7.977, 1.566], [6.854, 6.353, 1.23], [5.999, 8.036, 9.922], [2.367, 8.596, 4.906], [4.173, 4.214, 4.621], [9.014, 5.273, 3.031], [0.852, 3.146, 8.659], [9.98, 5.837, 8.69], [0.153, 9.054, 3.387], [2.336, 4.88, 2.294], [4.575, 6.697, 8.596], [3.723, 10.032, 2.787], [2.068, 9.84, 7.737], [0.167, 9.566, 5.871], [1.884, 7.403, 9.103], [0.062, 1.832, 6.435], [3.779, 0.474, 6.14], [7.157, 9.699, 6.558], [2.459, 2.954, 6.231], [5.619, 0.776, 1.659], [8.923, 0.42, 7.913], [5.886, 1.162, 4.315], [5.227, 9.93, 8.038], [3.723, 6.239, 0.662], [5.678, 4.674, 9.781], [8.543, 4.699, 0.382], [0.342, 7.196, 6.685], [9.558, 1.354, 10.139], [4.366, 2.555, 0.184], [6.034, 2.21, 7.141], [6.359, 7.406, 6.888], [2.411, 4.41, 9.845], [8.728, 0.683, 2.159], [5.286, 4.369, 2.073], [8.769, 7.268, 4.792], [8.092, 1.995, 5.342], [7.367, 2.714, 2.164], [1.851, 5.121, 7.272], [6.519, 6.478, 4.458], [2.119, 8.278, 1.624], [3.132, 2.504, 2.216], [7.495, 9.914, 0.109], [5.254, 8.903, 4.795], [9.028, 4.818, 5.964], [0.398, 3.367, 1.208], [1.352, 0.642, 1.707], [8.162, 9.661, 4.514], [1.183, 6.651, 3.643], [3.217, 10.132, 10.094], [1.765, 0.821, 4.502], [3.633, 2.025, 8.328], [6.468, 4.789, 7.076], [6.809, 2.463, 9.979], [0.341, 5.93, 1.117], [1.315, 4.406, 4.699], [8.478, 3.292, 8.077], [0.101, 2.682, 3.417], [4.038, 6.768, 3.312], [8.482, 8.27, 8.562], [6.933, 4.078, 4.473], [6.754, 8.94, 2.663], [3.881, 6.355, 5.946], [4.084, 4.391, 7.798]], "Ti": [[3.584, 3.956, 1.207], [5.248, 5.212, 3.724], [1.109, 2.444, 5.056], [0.187, 4.626, 10.14], [1.838, 9.763, 2.971], [6.901, 3.988, 0.813], [5.502, 0.614, 6.214], [8.94, 0.347, 6.023], [9.718, 2.061, 8.366], [6.653, 8.644, 8.223], [7.562, 3.529, 6.533], [5.229, 3.036, 8.703], [0.385, 7.776, 4.826], [3.813, 1.078, 1.282], [7.071, 8.228, 5.154], [0.583, 4.529, 2.93], [2.954, 5.972, 8.959]]}}, "run_times": ["melt and quench on the learned potential PET-MAD-S 1.6 (with VASP's single points, to correct its pressure), 6 runs (101 atoms): 3,215 to 3,490 s each on 4 vCPUs (Intel Xeon).", "r²SCAN+rVV10 relaxation in VASP, 6 runs (101 atoms): 420 to 5,293 s each on 16 vCPUs (AMD EPYC, Intel Xeon).", "r²SCAN response to a field in VASP, 4 runs (101 atoms): 870 to 1,625 s each on 16 vCPUs (AMD EPYC, Intel Xeon).", "r²SCAN+rVV10 force constants in VASP, 4 runs (101 atoms): 547 to 1,170 s each on 16 vCPUs (AMD EPYC, Intel Xeon).", "r²SCAN+rVV10 elastic constants in VASP, 6 runs (101 atoms): 766 to 2,235 s each on 16 vCPUs (AMD EPYC, Intel Xeon).", "HSE06 levels in VASP, 4 runs (101 atoms): 155 to 399 s each on 16 vCPUs (AMD EPYC, Intel Xeon).", "r²SCAN optical spectrum in VASP, 4 runs (101 atoms): 462 to 863 s each on 16 vCPUs (AMD EPYC, Intel Xeon)."]}